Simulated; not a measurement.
{"material": "GaN with Sc on 16.7% of the cation sites, as a (0001) film at 0% biaxial strain", "series": ["GaN with n Sc on cation sites, in a cell of 48 formula units, as a film at 0% strain: the number n changes", "GaN with 8 X on cation sites, in a cell of 48 formula units, as a film at 0% strain: the element X changes", "GaN with 8 Sc on cation sites, in a cell of 48 formula units, as a film: the strain changes"], "method": "Plane-wave PAW DFT in our DFT code, with static nuclei, in a neutral periodic cell of 48 formula units, Ga40Sc8N48. Structures were searched with the learned potential PET-MAD, which also proposed the steps, and relaxed on r²SCAN+rVV10's forces at the k-point (¼, ¼, ¼). Values in r²SCAN, PBEsol and LDA are each relaxed again in that functional, on its own lattice, and HSE06's are single points on the r²SCAN+rVV10 structures. Energies, gaps and charges are taken on four k-points that include Γ, after a search for lower electronic states, which also tries spin in the main method, and in the others if the gap is narrow. A gap is between the last filled and the first empty level there, a defect's included. The smooth cutoff is centred at 570 eV, or 510 eV in HSE06. The film is a bulk cell with no surfaces, whose plane is held at this strain from the same composition's stress-free wurtzite phase (positive is tensile). Its height is free. The cations are in one fixed quasi-random arrangement. Coordinations are Hoppe's effective ones, with their weighted bond lengths. The layered structure is the wurtzite's own cell, relaxed with each column's mean buckling held at zero, so it needn't be a minimum. Two cells' levels are lined up by the mean electrostatic potential at their N atoms. There is no vibrational, surface or interface energy.", "known_errors": ["The checks against measurements give mean differences, for r²SCAN+rVV10 unless another method is named. Our marks were set beforehand. A value's is in brackets, and changes between compositions or stresses have to be within 50% of their size, with 80% going the right way.", "The lattice constant a, against AlScN and GaScN films: 0.8% off on 13 values (mark 1%); the changes are 31% off; 9 of 9 go the right way. This met our marks.", "The ratio c/a, against AlScN, AlBN, GaScN and ZnMgO films: 0.9% off on 20 values (mark 1.5%); the changes are 33% off; 12 of 12 go the right way. This met our marks.", "The HSE06 gap, against AlScN, AlBN, AlYN and ZnMgO films: 12% off on 13 values (mark 10%); the changes are 39% off; 7 of 8 go the right way. This missed our marks.", "The dopant's share past which rock salt is lower than wurtzite, against where it first appears in films: 33% off on 4 values (mark 25%). This missed our marks. It's 49% against 35 to 40% in AlScN, 37% against 58% in ZnMgO, and 19% against 30% in AlCrN.", "Other dopants weren't checked, nor the effects of vacancies or strain.", "VASP's r²SCAN+rVV10 differs by 1% on 7 energies (of 339 meV per formula unit on average).", "In undoped crystals, on 33 energies (of 350 meV per formula unit on average), the differences from the RPA are 3% for r²SCAN+rVV10, 5% for r²SCAN, 9% for PBEsol, 6% for LDA and 4% for HSE06.", "A doped cell's stress-free phases are searched twice, the second time harder. So a lower form may remain.", "Another quasi-random arrangement of the dopants changed 36 energies between phases by 5% on average, and 27 meV per formula unit at most."], "energy_over_the_wurtzite_phase_meV_per_formula_unit": {"layered hexagonal (held flat)": {"r²SCAN+rVV10": 449.0, "r²SCAN": 445.9, "PBEsol": 424.9, "LDA": 443.6, "HSE06": 453.4, "methods_agree_on_the_sign": "yes"}}, "lowest_of_these": {"r²SCAN+rVV10": "wurtzite", "r²SCAN": "wurtzite", "PBEsol": "wurtzite", "LDA": "wurtzite", "HSE06": "wurtzite"}, "changes": {"from": "GaN with Sc on 16.7% of the cation sites, stress-free", "the layered hexagonal (held flat) phase's energy over the wurtzite phase's, in meV per formula unit": {"r²SCAN+rVV10": 113.1, "r²SCAN": 100.6, "PBEsol": 109.6, "LDA": 120.1, "HSE06": 111.4, "methods_agree_on_the_sign": "yes"}, "the wurtzite phase's gap, in eV": {"r²SCAN+rVV10": 0.0, "r²SCAN": 0.0, "PBEsol": 0.0, "LDA": 0.0, "HSE06": 0.0, "methods_agree_on_the_sign": "too close to tell"}, "the wurtzite phase's last filled and first empty levels, in eV": {"HSE06": [0.0, 0.0]}}, "phases": {"wurtzite": {"search": "PET-MAD relaxed 17 starts, of which 17 kept this phase, and r²SCAN+rVV10 refined 1.", "r²SCAN+rVV10": {"a_A": 3.235, "c_A": 5.196, "c_over_a": 1.606, "mean_u": 0.3805, "least_and_most_buckling_of_a_column_A": [0.48, 0.66], "volume_per_cation_site_A3": 23.54, "by_element": {"Ga": {"coordination": 4.0, "bond_A": 1.952, "bader_charge_e": 1.65}, "Sc": {"coordination": 4.0, "bond_A": 2.069, "bader_charge_e": 1.9}, "N": {"coordination": 3.9, "bond_A": 1.966, "bader_charge_e": -1.69}}, "mean_stress_in_the_plane_GPa": 0.0}, "r²SCAN": {"a_A": 3.242, "c_A": 5.207}, "PBEsol": {"a_A": 3.238, "c_A": 5.203}, "LDA": {"a_A": 3.208, "c_A": 5.156}, "gap_eV": {"r²SCAN+rVV10": 2.71, "r²SCAN": 2.71, "PBEsol": 2.26, "LDA": 2.49, "HSE06": 3.56}}, "layered hexagonal (held flat)": {"r²SCAN+rVV10": {"a_A": 3.235, "c_A": 4.949, "c_over_a": 1.53, "mean_u": 0.5, "least_and_most_buckling_of_a_column_A": [0.0, 0.0], "volume_per_cation_site_A3": 22.43, "by_element": {"Ga": {"coordination": 3.1, "bond_A": 1.851, "bader_charge_e": 1.69}, "Sc": {"coordination": 4.0, "bond_A": 2.037, "bader_charge_e": 1.89}, "N": {"coordination": 3.1, "bond_A": 1.872, "bader_charge_e": -1.72}}, "mean_stress_in_the_plane_GPa": -19.9}, "r²SCAN": {"a_A": 3.242, "c_A": 5.004}, "PBEsol": {"a_A": 3.238, "c_A": 4.951}, "LDA": {"a_A": 3.208, "c_A": 4.89}, "gap_eV": {"r²SCAN+rVV10": 2.43, "r²SCAN": 2.39, "PBEsol": 1.95, "LDA": 2.21, "HSE06": 3.23}, "last_filled_and_first_empty_levels'_shifts_from_the_wurtzite_phase_eV": {"HSE06": [0.6, 0.27]}}}, "r²SCAN+rVV10_structure_of_the_wurtzite_phase": {"cell_A": [[9.705, 0.0, 0.0], [0.0, 11.206, 0.0], [0.0, 0.0, 10.391]], "fractional_positions": {"Ga": "0.0013 0.0005 0.0004; 0.1651 0.2485 0.9997; 0.9994 0.1643 0.2506; 0.1629 0.4119 0.2495; 0.9964 0.0001 0.5008; 0.1620 0.2496 0.5007; 0.9987 0.1669 0.7504; 0.1641 0.4134 0.7515; 0.0039 0.5018 0.9987; 0.1621 0.7528 0.0008; 0.0017 0.6700 0.2508; 0.1616 0.9201 0.2491; 0.9970 0.4993 0.5031; 0.1604 0.7532 0.5005; 0.9982 0.6671 0.7496; 0.1622 0.9197 0.7520; 0.3305 0.9999 0.0018; 0.4995 0.2507 0.0023; 0.3311 0.1699 0.2485; 0.5027 0.4089 0.2515; 0.5032 0.2464 0.4987; 0.3315 0.1633 0.7518; 0.3316 0.4950 0.0072; 0.4988 0.7512 0.9989; 0.5020 0.9217 0.2514; 0.5053 0.7520 0.5029; 0.4998 0.9185 0.7498; 0.8343 0.2504 0.9986; 0.6683 0.1633 0.2524; 0.6714 0.9988 0.5021; 0.8338 0.2498 0.5025; 0.6685 0.1661 0.7485; 0.8369 0.4177 0.7525; 0.6650 0.4995 0.9989; 0.8391 0.7497 0.9992; 0.8364 0.9184 0.2519; 0.6724 0.5001 0.5045; 0.8344 0.7496 0.5024; 0.6720 0.6699 0.7516; 0.8377 0.9156 0.7492", "Sc": "0.3323 0.0010 0.4949; 0.5015 0.4118 0.7474; 0.3302 0.6705 0.2414; 0.3307 0.4976 0.4898; 0.3302 0.6690 0.7504; 0.6678 0.0004 0.9955; 0.8361 0.4143 0.2465; 0.6680 0.6700 0.2468", "N": "0.9990 0.0023 0.1883; 0.1630 0.2478 0.1876; 0.9977 0.1649 0.4397; 0.1517 0.4109 0.4362; 0.9989 0.0029 0.6889; 0.1654 0.2477 0.6902; 0.9994 0.1662 0.9384; 0.1667 0.4142 0.9404; 0.0101 0.5070 0.1853; 0.1563 0.7592 0.1866; 0.9985 0.6646 0.4399; 0.1548 0.9151 0.4359; 0.0014 0.5001 0.6919; 0.1552 0.7573 0.6880; 0.0017 0.6656 0.9371; 0.1657 0.9182 0.9406; 0.3317 0.0024 0.1934; 0.5018 0.2444 0.1904; 0.3314 0.1780 0.4354; 0.5135 0.4112 0.4414; 0.3305 0.9981 0.6946; 0.4992 0.2361 0.6855; 0.3329 0.1666 0.9413; 0.4974 0.4166 0.9468; 0.3335 0.4873 0.1980; 0.5004 0.7627 0.1843; 0.3328 0.6781 0.4446; 0.5110 0.9148 0.4390; 0.3251 0.4955 0.6881; 0.5096 0.7545 0.6906; 0.3303 0.6634 0.9549; 0.4900 0.9139 0.9368; 0.6691 0.9997 0.1949; 0.8335 0.2394 0.1860; 0.6699 0.1642 0.4412; 0.8340 0.4155 0.4465; 0.6700 0.9993 0.6932; 0.8338 0.2514 0.6910; 0.6662 0.1770 0.9354; 0.8356 0.4182 0.9429; 0.6588 0.4958 0.1851; 0.8434 0.7560 0.1863; 0.6687 0.6654 0.4469; 0.8342 0.9150 0.4410; 0.6765 0.5051 0.6925; 0.8357 0.7512 0.6900; 0.6681 0.6679 0.9423; 0.8439 0.9122 0.9358"}}, "run_times": ["one phase's search with PET-MAD, and its r²SCAN+rVV10 relaxations in our DFT code (96 atoms): 117 s on 4 vCPUs (AMD EPYC).", "one phase's search with PET-MAD, and its r²SCAN+rVV10 relaxations in our DFT code (96 atoms): 120 s on 8 vCPUs (AMD EPYC).", "one phase's r²SCAN+rVV10 relaxations in our DFT code as a clamped film, with starts and steps from PET-MAD (96 atoms): 143 s on 8 vCPUs (AMD EPYC).", "one route's r²SCAN+rVV10 relaxations and elastic bands in our DFT code, with starts and steps from PET-MAD (96 atoms): 526 s on 8 vCPUs (AMD EPYC).", "r²SCAN+rVV10 single points in our DFT code, with a search for lower electronic states and Bader charges (96 atoms): 1,227 s on 8 vCPUs (Intel Xeon).", "the phases, bands and saddle relaxed again in r²SCAN, in our DFT code, with steps from PET-MAD (96 atoms): 1,126 s on 8 vCPUs (Intel Xeon).", "r²SCAN single points in our DFT code, with a search for lower electronic states (96 atoms): 423 s on 8 vCPUs (Intel Xeon).", "the phases, bands and saddle relaxed again in PBEsol, in our DFT code, with steps from PET-MAD (96 atoms): 692 s on 8 vCPUs (Intel Xeon).", "PBEsol single points in our DFT code, with a search for lower electronic states (96 atoms): 136 s on 8 vCPUs (Intel Xeon).", "the phases, bands and saddle relaxed again in LDA, in our DFT code, with steps from PET-MAD (96 atoms): 791 s on 8 vCPUs (Intel Xeon).", "LDA single points in our DFT code, with a search for lower electronic states (96 atoms): 198 s on 8 vCPUs (Intel Xeon).", "HSE06 single points in our DFT code, with a search for lower electronic states (96 atoms): 35 s on one H100."]}